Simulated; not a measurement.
{"formula": "BaGdCl5", "space_group": "C2/c", "property": "Mössbauer parameters", "of": {"nucleus": "155Gd"}, "method": {"name": "r²SCAN+rVV10", "program": "dft", "known_error": "In our tests its isomer shifts missed 17 measured ones by 0.02 mm/s on average, of a range of 0.7."}, "notes": ["The parameters are for atoms at rest. Velocities are for the γ ray of 86.5 keV. The coupling is eQVzz, for the ground level's tabulated quadrupole moment Q of +1270 mb (Stone, IAEA, INDC(NDS)-0833, 2021).", "The isomer shift is against a source in SmPd₃, from the density at the nucleus by a straight line that is fitted to the measured shifts of 17 sites. Thirteen of those sites are in closely related silicides, and none is in an oxide. In our tests on three metals, Vzz was 0.4 to 1.6 times the measured one.", "Spin–orbit coupling is left out, which can move the gradients at and beside Gd. In our tests it moved some heavy elements' by next to nothing, and Bi's in Bi₂Se₃ by over half.", "The gradients are those of the magnetic state, whose order, uneven filling of the orbitals or slight distortion can give a site a gradient or an asymmetry that the structure's symmetry forbids.", "Where the asymmetry is near 1, the signs and Vzz's axis say little.", "The remaining notes are on the crystal's structure and ground state.", "The gap of a halide in r²SCAN+rVV10 is typically 25 to 35% too narrow, by our tests.", "r²SCAN+rVV10 can choose the wrong magnetic order, or give one to a crystal that really has none."], "caution": "The crystal's structure or ground state is in some doubt; see the notes after the results.", "values": {"sites": {"Gd": {"isomer_shift_mm_per_s": 0.61, "quadrupole_coupling_mm_per_s": 3.96, "Vzz_1e21_V_per_m2": 9.01, "asymmetry": 0.88, "Vzz_axis": "at 51° to its shortest bond (to Cl)"}}}, "structure": {"cell": {"a": 5.503, "b": 19.169, "c": 6.802, "beta": 92.89}, "sites": [["Ba", "4e", 0, 0.1721, 0.25], ["Gd", "4e", 0, 0.4224, 0.25], ["Cl", "4e", 0, 0.8711, 0.25], ["Cl", "8f", 0.0074, 0.3108, 0.9959], ["Cl", "8f", 0.2453, 0.4678, 0.598]], "relaxed_in": "r²SCAN+rVV10", "starting_structure": "a calculated one from the Materials Project"}, "ground_state": {"method": "r²SCAN+rVV10", "program": "dft", "energy_above_hull_meV_per_atom": 0, "magnetic_order": "ferromagnetic", "kind_of_order_is_decided_in_this_method": false}, "notes_on_the_results": {"notes": ["No hyperfine field is given, since in our tests at Eu and Gd its contact part was 3 to 8 times the whole measured field.", "The remaining notes are on the crystal's structure and ground state.", "The magnetic order is undecided, since the lowest states are too close to rank with confidence."]}, "run_times": {"this_property": ["r²SCAN+rVV10 single point with electric field gradients (14 atoms, 144 k-points, spin-polarised): 35 s on 16 vCPUs (AMD EPYC)."]}}